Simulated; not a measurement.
{"formula": "TaGa3", "space_group": "I4/mmm", "property": "surface energy and work function", "of": {"face": "(1 1 2)", "termination": "TaGa3, with TaGa3 at 2.28 Å beneath it as cut"}, "method": {"name": "r²SCAN on a slab", "program": "dft", "known_error": "In our r²SCAN tests, work functions were 0.2 eV too low on average and up to 0.7 (37 faces of 16 crystals), and five elements' mean surface energies within 21% of measurement; compounds' are untested."}, "notes": ["The surface stress is rough: in our test on one face of a metal, it went from 0.8 to 1.9 N/m with the mesh and the thickness.", "The cut breaks 22.0 Ga–Ga (2.68 to 2.88 Å) and 22.0 Ta–Ga (2.68 to 2.88 Å) bonds per nm², for the two new faces together.", "The slab is bare and stoichiometric. A learned potential (PET-OMat) chose its cut and starting positions, from which r²SCAN relaxed it. A reconstruction may have been missed, and no other thickness was tried.", "The values leave out spin–orbit coupling."], "structure": {"cell": {"a": 3.789, "c": 8.668}, "sites": [["Ta", "2a", 0, 0, 0], ["Ga", "2b", 0, 0, 0.5], ["Ga", "4d", 0, 0.5, 0.25]], "relaxed_in": "r²SCAN", "starting_structure": "a calculated one from the Materials Project", "slab": {"atoms": 28, "thickness_A": 16.0, "surface_cell": {"a": 5.1, "b": 5.36, "gamma": 90.0}}}, "values": {"surface_energy_J_per_m2": 1.24, "work_function_eV": 4.41, "tensile_surface_stress_averaged_over_directions_N_per_m": 3.7, "outer_atoms_move_out_from_slab_middle_A": {"Ta": -0.12, "Ga": {"least": 0.12, "greatest": 0.41}}}, "ground_state": {"method": "r²SCAN", "program": "dft", "energy_above_hull_meV_per_atom": 5, "magnetic_order": "none"}, "run_times": {"this_property": ["The learned potential PET-OMat, first guess at the structure, which DFT may not use (4 atoms): 14 s on 4 vCPUs (AMD EPYC).", "The learned potential PET-OMat, screening and relaxations of candidate slabs, 3 runs (at most 112 atoms): from 27 s (1 face) to 2.1 min (13 faces) on 16 vCPUs (AMD EPYC), summing to 3.1 min.", "r²SCAN relaxation in a fixed cell, 2 runs (cell with vacuum): 48 s (16 atoms, 100 k-points, 5 steps) and 2.6 min (28 atoms, 56 k-points, 6 steps) on 4 vCPUs (Intel Xeon).", "r²SCAN relaxation in a fixed cell (32 atoms, 40 k-points, cell with vacuum, 5 steps): 4 s on one H100 GPU.", "r²SCAN single point (28 atoms, 121 k-points, cell with vacuum): 4 s on one H100 GPU.", "r²SCAN single point, 5 runs: from 14 s (4 atoms, 15×15×15 k-mesh) to 2.0 min (32 atoms, 88 k-points, cell with vacuum) on 4 vCPUs, summing to 3.9 min.", "Together these used 79 vCPU-minutes and 8 s of an H100.", "These runs were for 3 cuts of its faces together."]}}